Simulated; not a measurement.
{"formula": "NaPtCl5", "space_group": "C2/c", "property": "Bader charges", "method": {"name": "r²SCAN+rVV10, with Bader's analysis of the density", "program": "our DFT code", "known_error": "In our tests on over 100 crystals, our DFT code's and VASP's mean charges of an element differed by 0.01 e in the median, and by about 0.3 e at most, in perchlorates, where our DFT code's match a calculation with all the electrons."}, "notes": ["Sites are numbered by element in the order of the structure's list, and are given only where an element's atoms differ by 0.05 e or more.", "A Bader charge is not an oxidation state: in a salt it's usually smaller, and in an alloy it also counts how the atoms share the space.", "Our own script averages the atoms' charges, and gives any maximum of the density on a bond between two like atoms of a non-metal or metalloid to those atoms.", "The values leave out spin–orbit coupling."], "caution": "The crystal's structure or ground state is in some doubt; see the notes after the results.", "structure": {"cell": {"a": 7.558, "b": 10.972, "c": 8.315, "beta": 109.03}, "sites": [["Na", "4e", 0, 0.3847, 0.25], ["Pt", "4a", 0, 0, 0], ["Cl", "4e", 0, 0.0964, 0.25], ["Cl", "8f", 0.1256, 0.1857, 0.6203], ["Cl", "8f", 0.197, 0.4264, 0.9518]], "relaxed_in": "r²SCAN+rVV10", "starting_structure": "a calculated one from the Alexandria database"}, "values": {"mean_charges_e": {"Na": 0.9, "Pt": 1.07, "Cl": -0.39}, "charges_of_unlike_sites_e": {"Cl1": -0.22, "Cl2": -0.42, "Cl3": -0.45}, "mean_basin_volumes_Å3": {"Na": 10.2, "Pt": 14.4, "Cl": 27.7}}, "ground_state": {"method": "r²SCAN+rVV10", "program": "our DFT code", "energy_above_hull_meV_per_atom": 59, "magnetic_order": "none"}, "notes_on_the_results": {"notes": ["The remaining notes are on the crystal's structure and ground state.", "The crystal's relaxation moved far from the starting structure.", "The crystal's strongest bonds, judged by their lengths, formed layers before its relaxation, and now form a three-dimensional network.", "In our tests on compounds of Rh, Ir, Pd, Pt or Au with oxygen or a halogen, so narrow a gap in r²SCAN+rVV10 was typically 45 to 65% narrower than HSE06's, which may itself be too wide."]}, "run_times": {"this_property": ["Our DFT code, r²SCAN+rVV10 single point with Bader charges (14 atoms, 120 k-points): 18 s on 16 vCPUs (Intel Xeon)."]}}